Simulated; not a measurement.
{"formula": "LaPdAs", "space_group": "P6_3/mmc", "property": "optical response and colour of a metal", "method": {"name": "r²SCAN", "program": "dft", "known_error": "In our tests on 21 metals, its reflectance near 633 nm missed the measured one by 4 percentage points in the median, but by 19 to 28 in copper, TiN and AuAl₂, and in an earlier test by 38 in VN."}, "notes": ["The spectrum is that of independent particles, without local fields or spin–orbit coupling. The free electrons' damping isn't calculated, but taken as 0.1 eV. The transitions between bands are smeared by 0.1 eV, and their lifetimes, which would smooth peaks and dips, are left out.", "A reflectance is a flat surface's at normal incidence, and the colour is that of its mirror reflection in daylight. They and ε are means over polarisations. The film is free-standing and has that mean ε, and the sunlight is AM1.5G. The sphere is far smaller than the wavelength, and a value for a range is a mean over photon energy. The dip is the lowest clear local minimum from 390 to 750 nm, and its place is only rough.", "r²SCAN misplaces the f levels of La, so the transitions from or to them are unreliable."], "caution": "Some of these results are doubtful; see the notes after them.", "values": {"unscreened_plasma_energy_of_free_electrons_eV": null, "polarisation_of_plasmon_and_onset": "none, as they are those of the mean ε", "lowest_plasmon_eV": null, "interband_onset_eV": null, "reflectance_percent": {"450 nm": 38, "550 nm": 47, "633 nm": 51, "650 nm": 52}, "permittivity_at_633_nm": {"ε1": 7.7, "ε2": 22}, "dip_in_reflectance": {"wavelength_nm": 460, "reflectance_percent": 38}, "interband_ε2": {"0.5 eV": 2.0, "0.75 eV": 1.5, "1 eV": 1.7, "1.25 eV": 4.1, "1.5 eV": 23, "2 eV": 21, "3 eV": 12, "5 eV": 7.6}, "colour_CIELAB": {"L*": 74, "a*": 2, "b*": 9, "C*": 10}, "sunlight_absorbed_by_an_opaque_piece_percent": 54, "daylight_through_a_10_nm_film_percent": 27, "width_of_hyperbolic_range_eV": 0.0, "absorption_of_a_small_sphere_in_water_um2_per_um3": {"400 to 700 nm": 13, "700 to 1350 nm": 1.6}, "mean_interband_ε2_from_800_to_2500_nm": 5.2}, "structure": {"cell": {"a": 4.406, "c": 8.01}, "sites": [["La", "2a", 0, 0, 0], ["Pd", "2c", "1/3", "2/3", 0.25], ["As", "2d", "1/3", "2/3", 0.75]], "relaxed_in": "r²SCAN", "starting_structure": "a calculated one from the Materials Project"}, "ground_state": {"method": "r²SCAN", "program": "dft", "energy_above_hull_meV_per_atom": 0, "magnetic_order": "none"}, "notes_on_the_results": {"notes": ["In this method it is a semimetal, whose few free carriers depend on how the Fermi level is smeared. Their plasma energy comes out about 1.1 eV (1.3 across c and 0.6 along c), which is too rough to count as a value, and the plasmon gets none either.", "Up to 8 eV, the mean ε₂ of the transitions between bands has local peaks of 30 at 1.6 eV and 16 at 3.5 eV. It is already over 1 at 0.3 eV, the lowest energy that is looked at, so no onset is given.", "At 633 nm, depending on the polarisation, it reflects 53% across c and 48% along c, a contrast of 5 points.", "The absorption of a small sphere of it in water has no strong, clear peak between 0.5 and 5 eV, but rises to 58 μm² per μm³ by 5 eV. The sphere's plasmon needs ε₁ near −3.5 and a small ε₂.", "From 4.67 eV to 5.62 eV, ε₁ is negative for one polarisation and positive for another, and that is the widest of several such stretches. But to count as hyperbolic it has to be larger in size than ε₂ in both, and no such range is 0.05 eV wide. Within that stretch it comes nearest at 5.08 eV, where ε is 1.2 + 7.7i across c and −1.1 + 6.7i along c."]}, "run_times": {"this_property": ["r²SCAN single point with independent-particle optics (6 atoms, 600 k-points, 73 empty bands): 39 min on 4 vCPUs (AMD EPYC)."]}}